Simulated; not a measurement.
{"formula": "YN", "space_group": "Fm-3m", "property": "point defect", "of": {"defect": "Ca on Y's site"}, "method": {"name": "HSE06 supercell at one k-point, with the atoms held where r²SCAN left them after a search in PBEsol, and corrected for its size", "program": "VASP 6.6.1, with our DFT code for the band gap and the permittivities, and pydefect 0.10.1 for the correction", "known_error": "Only two deep acceptors' levels were checked, which were 0.06 and 0.13 eV deeper than measured."}, "notes": ["Charges from +1 to −1 were calculated, in a supercell of 54 atoms whose images lie 10.4 Å apart. There, at one mean-value k-point, away from Γ, VASP relaxed eight defect structures with PBEsol, and then, with r²SCAN, the best at each charge that the defect held. A relaxation stops, often at its first step in the second functional, once it is predicted to gain under 4 meV more in the first or 8 meV in the second, and that gain is counted. One that runs out of steps may have up to 50 meV left. The size correction (after Kumagai and Oba) uses a static permittivity of 79.", "Only the nearest neighbours are listed, so longer bonds may be left out.", "A shallow level's depth isn't the hybrid's own, since the model takes its mass and permittivity from the study in r²SCAN."], "caution": "Some of these results are doubtful; see the notes after them.", "values": {"host_band_gap_eV": 1.1, "stable_charges": [0, -1], "transition_levels": [{"charges": "0/-1", "above_valence_band_eV": 0.0, "below_conduction_band_eV": 1.1, "kind": "shallow acceptor"}]}, "structure": {"cell": {"a": 4.896}, "sites": [["Y", "4a", 0, 0, 0], ["N", "4b", 0.5, 0.5, 0.5]], "relaxed_in": "r²SCAN", "starting_structure": "a measured one from the Crystallography Open Database"}, "ground_state": {"method": "r²SCAN", "program": "our DFT code", "energy_above_hull_meV_per_atom": 0, "magnetic_order": "none"}, "notes_on_the_results": {"notes": ["VASP then ran HSE06 on two of the defect's structures and on the perfect cell, with the atoms held. Those are the states that were stable in r²SCAN or might become so, and the hybrid hasn't tested any other charge. The valence-band top is the perfect cell's highest level, moved by r²SCAN's step from its k-point to the true top, and the gap of 1.1 eV is HSE06's by our DFT code.", "As the Fermi level rises through the gap, the defect's charge goes from 0 to −1. (0/−1) is shallow: no deeper state of its hole was found, and a hydrogen-like model with a calculated band mass of 0.61 free-electron masses binds it by under 0.01 eV. No positive state was found to be stable in the gap.", "Counting from the valence-band top, the study from r²SCAN's energies, in the same gap, has (0/−1) shallow, under 0.01 eV from the valence-band top by a hydrogen-like model.", "At a charge of −1, it has 6 N at 2.52 Å, where Y had 6 N at 2.45 Å.", "In HSE06 some of the charge is in a band at a charge of 0, so that state is left out.", "These further numbers aren't settled. A state at a charge of 0 isn't counted, since some of the charge is in a band. If it is counted, then by HSE06's own states, at 0 and −1, (0/−1) lies 0.05 eV inside the valence band. The energy of so spread a hole depends on the cell. At its one k-point, the perfect crystal's highest filled level lies 0.32 eV below the valence-band top, and the hole gains up to 0.17 eV by exchange with itself.", "The remaining notes are on the crystal's structure and ground state.", "At its size, the gap in r²SCAN is typically 20 to 40% too narrow, by our tests, and can be under half the real one."]}, "run_times": {"this_property": ["Our DFT code, r²SCAN single point (2 atoms, 7×7×7 k-mesh): 4 s on 4 vCPUs (AMD EPYC).", "Our DFT code, HSE06 single point (2 atoms, 8×8×8 k-mesh): 4 s on 16 vCPUs (AMD EPYC).", "Our DFT code, r²SCAN single point with band energies (2 atoms, 9×9×9 k-mesh, bands at 4 k-points): 7 s on 4 vCPUs (Intel Xeon).", "Our DFT code, r²SCAN DFPT Γ-point phonons, permittivity and Born charges with their ground state (2 atoms, 9×9×9 k-mesh, 15×15×15 k-mesh for the density and further k-points of its own for the field's response): 22 s on 4 vCPUs (Intel Xeon).", "pydefect, finite-size charge corrections, 10 runs: 2 s each on 4 vCPUs, summing to 20 s.", "Its runs, timed or not, include those on the perfect crystal, and the semilocal search for the defect's structures."]}}